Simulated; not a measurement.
{"formula": "Cu3TaTe4", "space_group": "P-43m", "property": "band gap", "method": {"name": "HSE06, without phonons or spin–orbit coupling, but for the values that name the coupling", "program": "dft", "known_error": "In our tests on nine compounds of Cu with an early transition metal, HSE06 was usually too wide, by 0.3 eV on average, and in two such oxides of Ag it was within 0.25."}, "notes": ["HSE06's band edges were sought on its k-mesh, at points where the ground state's bands lie at or near their edges, and where its own levels pointed to a narrower gap. So a place that symmetry doesn't fix is usually taken from those bands, and is only rough.", "The change that spin–orbit coupling makes to the gap is from HSE06 made self-consistent with it.", "Coordinates of k are in the reciprocal axes of the conventional cell."], "values": {"band_gap_eV": 1.72, "gap_type": "indirect", "valence_top_at": "R", "conduction_bottom_at": "X", "least_direct_gap_eV": 2.25, "least_direct_gap_at": "near k = (0.5, 0.5, 0.18)", "band_gap_with_spin_orbit_eV": 1.6, "least_direct_gap_with_spin_orbit_eV": 2.24}, "structure": {"cell": {"a": 5.902}, "sites": [["Cu", "3c", 0, 0.5, 0.5], ["Ta", "1b", 0.5, 0.5, 0.5], ["Te", "4e", 0.2408, 0.2408, 0.2408]], "relaxed_in": "r²SCAN+rVV10", "starting_structure": "a calculated one from the Materials Project"}, "ground_state": {"method": "r²SCAN+rVV10", "program": "dft", "energy_above_hull_meV_per_atom": 0, "band_gap_eV": 1.25, "band_gap_with_spin_orbit_eV": 1.16, "magnetic_order": "none"}, "run_times": {"this_property": ["HSE06 single point with band energies, 2 runs (8 atoms): 23 s (3×3×3 k-mesh, bands at 3 k-points) and 2.0 min (5×5×5 k-mesh, bands at 6 k-points) on 16 vCPUs.", "HSE06+SOC single point with band energies (8 atoms, 3×3×3 k-mesh, bands at 3 k-points): 1.7 min on 16 vCPUs (AMD EPYC).", "Together these used 65 vCPU-minutes."]}}